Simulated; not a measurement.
{"formula": "GdPd2Ga", "space_group": "Pnma", "property": "relaxed structure and formation energy", "method": {"name": "r²SCAN", "program": "dft", "known_error": "On alloys and other crystals with few anions or none in our tests, it missed measured formation enthalpies by 0.05 eV per atom and volumes by 1.5% on average. Its competing phases and elements may have used any of our builds. Put on one zero, their energies agreed within 0.13 meV per atom in nine of ten, but about one magnetic run in fifty ended in another state."}, "notes": ["A learned potential took the relaxation's first steps, and DFT finished it. No distortion of lower symmetry was looked for, except any that an order of spins or orbitals brings, so the crystal may be unstable against one.", "The hull is built from a list of measured and predicted phases of these elements, in the same method. Most of those were relaxed by a learned potential and then loosely by DFT, which in a few left the potential's cell as it was.", "In our tests the cohesive energies of 22 transition metals missed by 0.4 eV per atom on average, and a compound carries its elements' errors in proportion.", "The states at the Fermi level are averaged over about 0.1 eV.", "r²SCAN can choose the wrong magnetic order in a metal."], "caution": "Some of these results are doubtful; see the notes after them.", "structure": {"cell": {"a": 7.423, "b": 7.087, "c": 5.62}, "sites": [["Gd", "4c", 0.0309, 0.25, 0.1451], ["Pd", "8d", 0.1801, 0.0521, 0.5903], ["Ga", "4c", 0.3824, 0.25, 0.8555]], "relaxed_in": "r²SCAN", "before_relaxation": {"source": "a calculated one from the Materials Project", "space_group": "Pnma", "cell": {"a": 7.448, "b": 7.066, "c": 5.625}, "sites": [["Gd", "4c", 0.0314, 0.25, 0.1464], ["Pd", "8d", 0.1803, 0.0515, 0.5892], ["Ga", "4c", 0.3827, 0.25, 0.8529]]}}, "values": {"formation_energy_eV_per_atom": -0.886, "energy_above_hull_meV_per_atom": 0, "cohesive_energy_eV_per_atom": 4.65, "band_gap_eV": 0.0, "states_at_fermi_level_per_eV_per_atom": 0.52, "unenhanced_sommerfeld_coefficient_mJ_per_K2_per_mol_of_atoms": 1.22, "density_g_per_cm3": 9.88, "volume_Å3_per_atom": 18.48, "magnetic_order": "ferromagnetic", "kind_of_order_is_decided_in_this_method": false, "net_moment_μB_per_formula_unit": 7.33, "dimensions_of_bonding": 3, "is_polar": false, "nearest_neighbours_Å": {"Pd–Ga": 2.54, "Gd–Ga": 3.02}, "neighbours": {"Gd": "3 Ga (2 at 3.02 and 1 at 3.07 Å) and 8 Pd at 3.04 to 3.24 Å", "Pd": "3 Ga (1 at 2.54, 1 at 2.56 and 1 at 2.64 Å), 4 Pd (1 at 2.80, 1 at 2.95 and 2 at 3.09 Å) and 4 Gd at 3.04 to 3.24 Å", "Ga": "6 Pd (2 at 2.54, 2 at 2.56 and 2 at 2.64 Å) and 3 Gd (2 at 3.02 and 1 at 3.07 Å)"}, "shortest_distances_of_other_pairs_Å": {"Gd–Gd": 3.89, "Ga–Ga": 3.9}, "lowest_mixture_of_other_formulas": [{"formula": "Gd3Pd7Ga4", "space_group": "C2/m", "share_of_atoms": 0.525, "formation_energy_eV_per_atom": -0.854, "structure_is_by_analogy": true}, {"formula": "GdPdGa", "space_group": "Pnma", "share_of_atoms": 0.263, "formation_energy_eV_per_atom": -0.89, "structure_is_by_analogy": true}, {"formula": "Gd4Pd12Ga", "space_group": "Im-3m", "share_of_atoms": 0.212, "formation_energy_eV_per_atom": -0.881, "structure_is_by_analogy": true}], "energy_above_that_mixture_meV_per_atom": -17}, "notes_on_the_results": {"notes": ["The formation energy is relative to ferromagnetic hcp Gd, fcc Pd (ferromagnetic in r²SCAN, unlike the real metal; the moments lower that metal by about 10 meV per Pd atom) and α-Ga.", "Learned potentials relaxed some other structures of this formula and put them higher, and DFT didn't calculate them. The nearest is in space group Fm-3m, and is estimated to lie about 140 meV per atom higher.", "The relaxed crystal is itself among the listed phases, one from the Materials Project, and the Materials Project or the COD lists a sample in its space group.", "The magnetic order is undecided, since the lowest states are too close to rank with confidence."]}, "run_times": {"relaxation_and_ground_state": ["r²SCAN single point (16 atoms, 36 k-points, spin-polarised): 22 s on 4 vCPUs (AMD EPYC).", "r²SCAN single point, 20 runs (spin-polarised): from 16 s (16 atoms, 144 k-points, light settings) to 3.7 min (64 atoms, 48 k-points, light settings) on 16 vCPUs (AMD EPYC), summing to 14 min.", "r²SCAN relaxation (16 atoms, 120 k-points, spin-polarised, 5 steps): 26 s on 16 vCPUs (AMD EPYC).", "r²SCAN single point with band energies (16 atoms, 300 k-points, bands at 170 k-points, spin-polarised): 31 s on 16 vCPUs (AMD EPYC).", "Together these used 4.1 vCPU-hours."]}}